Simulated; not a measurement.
{"formula": "Ca4Au", "space_group": "Pm-3m", "property": "electric field gradients and quadrupole couplings", "method": {"name": "r²SCAN", "program": "dft", "known_error": "These runs use the DFT code's usual PAW data, as the ground state did."}, "notes": ["The gradients are for atoms at rest. Vzz is the tensor's principal value of largest size. A coupling is the size of eQVzz/h, for the isotope's tabulated quadrupole moment Q (Stone, IAEA, INDC(NDS)-0833, 2021). A site's number counts its element's sites in the structure's order.", "Spin–orbit coupling is left out, which can move the gradients at and beside Au. In our tests it moved some heavy elements' by next to nothing, and Bi's in Bi₂Se₃ by over half.", "The gradients are those of the magnetic state, whose order, uneven filling of the orbitals or slight distortion can give a site a gradient or an asymmetry that the structure's symmetry forbids. Where it makes a site's atoms differ, the largest is given. An NQR line leaves out the hyperfine field of that order, which would split it."], "caution": "The crystal's structure or ground state is in some doubt; see the notes after the results.", "structure": {"cell": {"a": 5.794}, "sites": [["Ca", "1a", 0, 0, 0], ["Ca", "3c", 0, 0.5, 0.5], ["Au", "1b", 0.5, 0.5, 0.5]], "relaxed_in": "r²SCAN", "starting_structure": "a calculated one from the Alexandria database"}, "values": {"sites": {"Ca1": {"Vzz_1e21_V_per_m2": 0.0}, "Ca2": {"Vzz_1e21_V_per_m2": -4.07, "asymmetry": 0.0, "Vzz_axis": "along ⟨100⟩ (towards a neighbouring Au)", "isotope": "43Ca", "quadrupole_coupling_size_MHz": 4.01, "highest_NQR_line_MHz": 0.86}, "Au": {"Vzz_1e21_V_per_m2": 0.0}}}, "ground_state": {"method": "r²SCAN", "program": "dft", "energy_above_hull_meV_per_atom": 62, "magnetic_order": "ferromagnetic", "kind_of_order_is_decided_in_this_method": false}, "notes_on_the_results": {"notes": ["The remaining notes are on the crystal's structure and ground state.", "The magnetic order is undecided, since no order with opposed spins was tried. DFT often gives a metal weak moments that the real one lacks, so this one's may not be real."]}, "run_times": {"this_property": ["r²SCAN single point with electric field gradients (5 atoms, 2,048 k-points, spin-polarised): 61 s on 4 vCPUs (Intel Xeon).", "r²SCAN single point with electric field gradients on a coarser k-mesh as a check (5 atoms, 11×11×11 k-mesh, spin-polarised): 96 s on 4 vCPUs (Intel Xeon).", "Together these used 10 vCPU-minutes."]}}